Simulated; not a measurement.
{"material": "amorphous SiO₂/largely crystalline HfO₂ with an oxide layer of 50% Eu and 50% Nb", "family": "dipole layers between amorphous silica and largely crystalline hafnia", "design": {"dopant": "Eu", "codopant": "Nb", "share": 50}, "added_cations_1e14_per_cm2": {"Eu": 3.63, "Nb": 3.63}, "method": "Learned potentials made this structure. NEP89 quenched the two films, and PET-MAD relaxed them, and then, with every mass set to 25 u, melted the middle of the stack at 5000 K, held it at 3200 K for 4.5 ps, cooled it to 1400 K in 9 ps and then to 100 K, and relaxed it. r²SCAN in VASP at 420 eV (PAW, Γ point, dipole correction) then relaxed it for up to 12 steps, towards 0.12 eV/Å. Atoms tagged 0 stayed where the potentials put them, and those tagged 2 moved as one body. A threshold shift is the vacuum step of a blank, which is the same stack with a layer of HfO₂, less this stack's. The learned potential is poor for open 4f shells, so it melted Y in place of Eu, and only the DFT relaxation tells the two apart. There Eu is trivalent, with its 4f electrons held in the core, so their levels are left out of the gap. Our DFT code has no PAW file of Eu, Gd or Yb with 4f in the core, so VASP calculated these cells. The undoped ones are our DFT code's.", "check_against_measurements": "This method missed its check: for six elements, differences between mean shifts were 0.32 V off, where 0.25 was allowed and predicting no change gives 0.44. That supports a large change's direction, and not its size. The other quantities are unchecked. No measured shift was compared for Eu. No measured shift was compared for Nb.", "limits": "There is no silicon channel, gate metal or fixed charge, and the layer was put at the interface by hand. The potentials have no explicit long-range electrostatics. PET-MAD's energies favour large dipoles more than r²SCAN's do, so it probably exaggerates differences between layers. The slab's free faces can set its gap. The melt's height is fixed by an assumed volume for each oxide, which the added thickness mostly repeats.", "note": "This is one small glass. Its step scatters from glass to glass by 0.6 to 1.2 V, depending on the layer, so only the mean of many is a prediction. A state's shares are of its weight inside VASP's PAW spheres, and another division would give other shares.", "zero_of_the_shifts": "The blank only adds HfO₂ to HfO₂, which should shift nothing, yet its vacuum step lies 0.26 ± 0.05 V from that of the stack with no layer, for an unknown cause. So the zero of these shifts is unsure by about that much, and those from the blank were mostly more negative than the measured ones. This layer's mean shift is negative from the blank and positive from the stack with no layer, so the calculation doesn't show which way it moves a threshold.", "threshold_shift_of_all_cells_V": {"mean": -0.213, "standard_error": 0.067, "cells": 127, "mean_from_the_stack_with_no_layer": 0.052}, "r2SCAN": {"vacuum_step_hafnia_less_silica_eV": -0.908, "slab_gap_eV": 2.939, "highest_filled_state_shares": {"O": 0.95, "Si": 0.0, "Hf": 0.05, "Eu": 0.0, "Nb": 0.0}, "lowest_empty_state_shares": {"O": 0.16, "Si": 0.0, "Hf": 0.04, "Eu": 0.01, "Nb": 0.79}, "threshold_shift_V": -0.52, "largest_force_left_eV_per_angstrom": 0.237, "dopants": {"Eu": {"effective_coordination_number": 5.56, "oxygen_bond_angstrom": 2.317, "share_of_its_oxygens_on_Si": 0.25, "share_of_its_oxygens_on_Hf": 0.65}, "Nb": {"effective_coordination_number": 4.57, "oxygen_bond_angstrom": 1.927, "share_of_its_oxygens_on_Si": 0.24, "share_of_its_oxygens_on_Hf": 0.41}}, "Si_O_Si_bridges": 43, "oxygens_on_one_Si": 10, "O_O_bonds": 0}, "structure_from_the_learned_potentials": {"cell_angstrom": [10.5, 10.5, 29.0], "elements": "O Si Si Si O O O Si O O O Si Si O Si O Si Si Si O Si O O Si O O O Si Si O O O O O Si O O Si O O Si O O O O Si O O Si O O O O Si O Si O O O Si Si O O Si O O O O O O O O O O O O O O O Hf O O O Hf O O O Hf O O Hf O Hf O O O O Hf O O O Hf O O Hf O O Hf Hf Hf O O O Hf O Hf O O O O O Hf Hf Hf Hf O O O Hf Hf O O Hf O O O Hf Hf Hf O Hf O O O Eu O O O O O Nb O O O O O Eu O O O Eu O Nb Eu O Nb O Nb", "tags": "001111000001101110010001101001100011101001111100110101001111100011011110122121111112121212212111211222211221211221212212121221111222122211212221111111111111111111111111", "positions_angstrom": [[3.377, 3.662, 5.715], [4.443, 4.417, 6.698], [6.921, 6.307, 8.898], [4.939, 2.077, 11.762], [6.117, 0.002, 13.95], [1.049, 5.662, 11.312], [4.053, 10.207, 8.163], [3.452, 9.07, 7.16], [10.32, 10.194, 5.528], [0.429, 7.787, 6.811], [9.6, 4.135, 7.026], [3.436, 8.625, 12.003], [4.706, 10.28, 9.716], [0.727, 4.237, 5.071], [3.923, 3.883, 13.811], [4.293, 0.941, 10.795], [0.699, 7.235, 11.148], [1.226, 7.245, 8.16], [0.24, 4.218, 8.145], [5.323, 4.687, 13.487], [5.361, 7.169, 6.643], [0.87, 9.965, 7.983], [9.397, 2.346, 5.037], [7.569, 0.496, 13.245], [0.786, 1.265, 9.824], [4.699, 8.564, 6.256], [1.283, 0.926, 12.424], [9.644, 3.925, 5.439], [10.428, 0.563, 8.658], [1.87, 8.118, 11.875], [9.023, 0.017, 9.301], [4.219, 6.012, 6.576], [7.773, 5.666, 7.67], [6.551, 6.678, 5.651], [0.897, 1.973, 11.271], [4.998, 3.3, 10.739], [10.007, 3.86, 9.511], [0.819, 9.331, 6.483], [6.407, 1.956, 12.448], [2.749, 7.837, 7.998], [1.814, 3.294, 5.917], [7.827, 6.872, 10.108], [3.464, 9.827, 13.152], [4.38, 7.443, 12.579], [0.87, 1.818, 15.291], [2.319, 4.716, 11.495], [6.019, 4.172, 6.306], [0.948, 5.666, 8.256], [7.762, 0.596, 10.162], [6.339, 0.021, 9.565], [9.992, 1.498, 7.405], [9.696, 7.194, 11.811], [1.41, 1.772, 5.507], [4.599, 4.434, 9.704], [2.364, 9.515, 6.032], [7.235, 5.285, 6.161], [3.947, 2.438, 13.03], [1.95, 3.188, 11.106], [0.644, 7.739, 9.61], [8.999, 3.336, 10.648], [8.326, 6.335, 11.569], [4.112, 3.984, 8.223], [5.928, 7.349, 8.171], [10.37, 1.303, 5.823], [5.984, 5.219, 9.589], [8.404, 4.634, 11.469], [1.483, 3.366, 7.515], [7.927, 0.1, 11.693], [4.107, 8.999, 10.549], [7.919, 2.261, 10.077], [3.422, 5.272, 10.442], [8.346, 4.826, 5.044], [6.587, 5.973, 17.852], [3.383, 5.241, 22.145], [10.382, 10.49, 22.142], [7.693, 8.66, 17.392], [6.881, 7.768, 21.955], [8.458, 3.782, 19.89], [1.192, 9.387, 14.686], [3.612, 7.374, 19.648], [5.128, 6.111, 20.325], [1.468, 3.62, 19.354], [3.371, 0.792, 15.28], [10.382, 3.767, 23.531], [1.586, 1.277, 20.363], [8.631, 2.473, 23.902], [9.942, 6.392, 18.041], [1.632, 1.104, 22.425], [6.733, 0.096, 19.157], [5.131, 7.726, 23.91], [3.383, 3.766, 23.528], [4.144, 8.153, 15.166], [5.134, 1.103, 22.425], [9.772, 7.331, 15.552], [1.668, 6.723, 20.191], [3.726, 3.645, 18.039], [3.381, 2.514, 21.941], [4.768, 10.3, 18.798], [5.337, 8.374, 18.966], [1.636, 4.913, 23.962], [3.382, 10.488, 22.139], [8.632, 6.359, 22.442], [1.631, 2.473, 23.896], [4.96, 1.446, 20.186], [3.142, 2.572, 19.735], [8.632, 10.17, 23.959], [10.383, 5.243, 22.149], [6.972, 5.37, 19.712], [10.381, 9.023, 23.537], [8.595, 10.366, 18.388], [10.215, 3.733, 17.347], [5.132, 2.472, 23.897], [10.375, 2.518, 21.944], [5.618, 6.735, 13.912], [5.133, 4.912, 23.96], [10.299, 7.326, 19.759], [10.373, 7.77, 21.956], [8.629, 7.727, 23.917], [3.625, 7.015, 17.664], [6.881, 2.516, 21.942], [6.082, 3.712, 18.908], [8.632, 1.106, 22.427], [7.017, 2.122, 19.711], [5.134, 6.355, 22.438], [6.884, 3.765, 23.53], [10.115, 9.252, 19.332], [3.104, 9.36, 19.63], [6.595, 3.296, 15.809], [5.666, 7.651, 17.045], [3.382, 9.021, 23.534], [6.884, 5.241, 22.147], [1.633, 10.168, 23.956], [10.206, 2.7, 19.688], [5.131, 10.168, 23.957], [1.629, 7.727, 23.909], [8.634, 4.914, 23.963], [5.371, 4.293, 16.925], [1.438, 10.33, 18.772], [6.882, 9.021, 23.536], [1.516, 8.992, 17.393], [1.632, 6.356, 22.439], [6.883, 10.488, 22.142], [3.38, 7.766, 21.954], [8.572, 6.498, 20.336], [1.97, 3.277, 16.795], [8.432, 9.676, 13.94], [3.696, 3.733, 15.397], [8.298, 1.722, 14.051], [6.731, 7.99, 15.175], [2.76, 4.757, 13.064], [1.736, 0.505, 14.23], [9.178, 10.381, 16.391], [8.981, 4.479, 15.122], [7.981, 1.813, 17.914], [8.797, 1.162, 20.304], [0.012, 1.226, 18.245], [9.102, 2.172, 16.11], [9.947, 2.574, 11.718], [7.329, 6.44, 12.84], [5.147, 9.897, 16.795], [7.337, 3.7, 13.751], [3.056, 1.105, 18.245], [4.639, 9.986, 14.918], [2.09, 7.597, 16.031], [5.244, 5.966, 15.766], [10.013, 5.425, 16.418], [1.331, 5.412, 16.023], [8.539, 8.758, 15.57]]}, "structure_after_r2SCAN": {"cell_angstrom": [10.5, 10.5, 29.0], "elements": "O Si Si Si O O O Si O O O Si Si O Si O Si Si Si O Si O O Si O O O Si Si O O O O O Si O O Si O O Si O O O O Si O O Si O O O O Si O Si O O O Si Si O O Si O O O O O O O O O O O O O O O Hf O O O Hf O O O Hf O O Hf O Hf O O O O Hf O O O Hf O O Hf O O Hf Hf Hf O O O Hf O Hf O O O O O Hf Hf Hf Hf O O O Hf Hf O O Hf O O O Hf Hf Hf O Hf O O O Eu O O O O O Nb O O O O O Eu O O O Eu O Nb Eu O Nb O Nb", "tags": "001111000001101110010001101001100011101001111100110101001111100011011110122121111112121212212111211222211221211221212212121221111222122211212221111111111111111111111111", "positions_angstrom": [[3.377, 3.662, 5.715], [4.443, 4.417, 6.698], [6.917, 6.295, 8.903], [4.907, 1.956, 11.67], [6.303, -0.3, 13.787], [1.067, 5.563, 11.306], [4.053, 10.207, 8.163], [3.452, 9.07, 7.16], [10.32, 10.194, 5.528], [0.429, 7.787, 6.811], [9.6, 4.135, 7.026], [3.59, 8.395, 11.865], [4.728, 10.212, 9.677], [0.727, 4.237, 5.071], [3.978, 3.707, 13.753], [4.208, 0.81, 10.752], [0.75, 7.144, 11.124], [1.226, 7.245, 8.16], [0.24, 4.218, 8.145], [5.376, 4.465, 13.35], [5.361, 7.169, 6.643], [0.87, 9.965, 7.983], [9.397, 2.346, 5.037], [7.809, 0.024, 13.174], [0.775, 1.263, 9.812], [4.699, 8.564, 6.256], [1.326, 0.744, 12.328], [9.644, 3.925, 5.439], [10.428, 0.563, 8.658], [2.008, 7.95, 11.782], [9.026, -0.033, 9.232], [4.219, 6.012, 6.576], [7.773, 5.666, 7.67], [6.551, 6.678, 5.651], [0.926, 1.89, 11.287], [4.957, 3.156, 10.613], [10.052, 3.803, 9.505], [0.819, 9.331, 6.483], [6.364, 1.829, 12.297], [2.749, 7.837, 7.998], [1.814, 3.294, 5.917], [7.862, 6.833, 10.095], [3.644, 9.591, 13.012], [4.538, 7.194, 12.371], [1.09, 1.435, 15.168], [2.342, 4.631, 11.522], [6.019, 4.172, 6.306], [0.948, 5.666, 8.256], [7.779, 0.529, 10.116], [6.342, 0.019, 9.525], [9.992, 1.498, 7.405], [9.757, 7.115, 11.795], [1.41, 1.772, 5.507], [4.611, 4.395, 9.703], [2.364, 9.515, 6.032], [7.235, 5.285, 6.161], [3.903, 2.285, 12.946], [1.974, 3.106, 11.145], [0.64, 7.711, 9.611], [9.055, 3.267, 10.634], [8.391, 6.262, 11.532], [4.112, 3.984, 8.223], [5.928, 7.349, 8.171], [10.37, 1.303, 5.823], [5.986, 5.204, 9.608], [8.452, 4.575, 11.409], [1.483, 3.366, 7.515], [7.987, -0.114, 11.583], [4.237, 8.849, 10.434], [7.982, 2.184, 10.08], [3.446, 5.204, 10.483], [8.346, 4.826, 5.044], [6.826, 5.545, 17.757], [3.606, 4.743, 21.937], [10.604, 9.992, 21.934], [7.907, 8.161, 17.283], [7.104, 7.27, 21.747], [8.672, 3.274, 19.749], [1.317, 9.031, 14.436], [3.812, 6.895, 19.483], [5.338, 5.62, 20.141], [1.682, 3.121, 19.175], [3.61, 0.42, 15.186], [10.606, 3.269, 23.323], [1.8, 0.806, 20.178], [8.854, 1.975, 23.694], [10.287, 6.097, 17.819], [1.855, 0.606, 22.217], [6.931, -0.378, 18.963], [5.354, 7.228, 23.702], [3.606, 3.268, 23.32], [4.227, 7.755, 14.889], [5.357, 0.605, 22.217], [9.885, 6.848, 15.311], [1.881, 6.237, 20.007], [3.97, 3.23, 17.969], [3.604, 2.017, 21.733], [4.945, 9.828, 18.68], [5.534, 7.92, 18.89], [1.859, 4.415, 23.754], [3.605, 9.99, 21.931], [8.855, 5.861, 22.234], [1.854, 1.975, 23.688], [5.184, 0.977, 20.02], [3.372, 2.102, 19.586], [8.855, 9.672, 23.751], [10.606, 4.745, 21.941], [7.2, 4.871, 19.586], [10.604, 8.525, 23.329], [8.796, 9.89, 18.241], [10.349, 3.337, 17.298], [5.355, 1.974, 23.689], [10.598, 2.02, 21.736], [5.684, 6.472, 13.788], [5.356, 4.414, 23.752], [10.528, 6.878, 19.594], [10.596, 7.272, 21.748], [8.852, 7.229, 23.709], [3.856, 6.578, 17.499], [7.104, 2.018, 21.734], [6.332, 3.249, 18.735], [8.854, 0.608, 22.219], [7.229, 1.64, 19.514], [5.357, 5.857, 22.23], [7.106, 3.267, 23.322], [10.374, 8.8, 19.13], [3.25, 8.856, 19.421], [6.697, 2.923, 15.704], [5.924, 7.226, 16.988], [3.605, 8.523, 23.326], [7.107, 4.743, 21.939], [1.856, 9.67, 23.748], [10.416, 2.221, 19.523], [5.354, 9.67, 23.749], [1.852, 7.229, 23.701], [8.857, 4.416, 23.755], [5.547, 3.947, 16.83], [1.647, 9.895, 18.577], [7.105, 8.523, 23.328], [1.796, 8.717, 17.09], [1.855, 5.858, 22.231], [7.106, 9.99, 21.934], [3.603, 7.268, 21.746], [8.824, 5.99, 20.126], [2.158, 2.818, 16.733], [8.646, 9.217, 13.742], [3.87, 3.515, 15.345], [8.428, 1.317, 13.906], [6.757, 7.807, 15.061], [2.804, 4.656, 13.094], [1.97, 0.148, 14.047], [9.359, 9.903, 16.24], [9.176, 4.004, 14.966], [8.181, 1.317, 17.749], [9.015, 0.66, 20.1], [0.23, 0.798, 18.043], [9.348, 1.726, 15.947], [9.981, 2.515, 11.739], [7.412, 6.348, 12.806], [5.299, 9.413, 16.718], [7.411, 3.346, 13.63], [3.297, 0.659, 18.112], [4.864, 9.578, 14.815], [2.22, 7.164, 15.791], [5.554, 5.642, 15.652], [10.195, 4.972, 16.261], [1.5, 4.914, 15.812], [8.69, 8.3, 15.417]]}, "run_times": ["melt and quench of 2 cells with the learned potential PET-MAD, 64 runs (168 atoms): 2,501 to 6,194 s each on 4 vCPUs (AMD EPYC, Intel Xeon).", "r²SCAN relaxation in VASP, 128 runs (168 atoms): 1,434 to 18,487 s each on 16 vCPUs (AMD EPYC, Intel Xeon).", "HSE06 single point in VASP, 4 runs (168 atoms): 1,682 to 2,807 s each on 16 vCPUs (AMD EPYC, Intel Xeon)."]}